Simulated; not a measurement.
{"formula": "Cu15Al4Sn", "space_group": "P4/mmm", "property": "relaxed structure and formation energy", "method": {"name": "r²SCAN", "program": "dft", "known_error": "On alloys and other crystals with few anions or none in our tests, it missed measured formation enthalpies by 0.05 eV per atom and volumes by 1.5% on average. Its competing phases and elements may have used any of our builds. Put on one zero, their energies agreed within 0.13 meV per atom in nine of ten, but about one magnetic run in fifty ended in another state."}, "notes": ["A learned potential took the relaxation's first steps, and DFT finished it. No distortion of lower symmetry was looked for, except any that an order of spins or orbitals brings, so the crystal may be unstable against one.", "The values with spin–orbit coupling rest on a further run, with no atom moved. All the others leave it out.", "The hull is built from a list of measured and predicted phases of these elements, in the same method. Most of those were relaxed by a learned potential and then loosely by DFT, which in a few left the potential's cell as it was.", "In our tests the cohesive energies of 22 transition metals missed by 0.4 eV per atom on average, and a compound carries its elements' errors in proportion.", "The states at the Fermi level are averaged over about 0.1 eV.", "A label such as Cu1 counts that element's sites, in the structure's order.", "The formation energy is relative to fcc Cu, fcc Al and grey Sn.", "Our list of phases has no other structure of this formula, so none was compared.", "r²SCAN puts grey tin, the reference for Sn, about 0.1 eV per atom too far below white tin, the metal (against the real difference in Mehl et al., arXiv:2010.07168). So a metal's formation energy can be about 0.1 eV too high for each Sn atom, as our fit to measured intermetallics also finds, with a wide scatter. That changes its energy above the hull only where elemental Sn is a competing phase."], "structure": {"cell": {"a": 3.715, "c": 18.053}, "sites": [["Cu", "1a", 0, 0, 0], ["Cu", "2e", 0, 0.5, 0.5], ["Cu", "2g", 0, 0, 0.207], ["Cu", "2g", 0, 0, 0.4025], ["Cu", "4i", 0, 0.5, 0.1092], ["Cu", "4i", 0, 0.5, 0.3052], ["Al", "2h", 0.5, 0.5, 0.2075], ["Al", "2h", 0.5, 0.5, 0.4028], ["Sn", "1c", 0.5, 0.5, 0]], "relaxed_in": "r²SCAN", "before_relaxation": {"source": "a calculated one from the Alexandria database", "space_group": "P4/mmm", "cell": {"a": 3.726, "c": 18.613}, "sites": [["Cu", "1a", 0, 0, 0], ["Cu", "2e", 0, 0.5, 0.5], ["Cu", "2g", 0, 0, 0.2064], ["Cu", "2g", 0, 0, 0.4019], ["Cu", "4i", 0, 0.5, 0.1092], ["Cu", "4i", 0, 0.5, 0.3047], ["Al", "2h", 0.5, 0.5, 0.2066], ["Al", "2h", 0.5, 0.5, 0.4021], ["Sn", "1c", 0.5, 0.5, 0]]}}, "values": {"formation_energy_eV_per_atom": -0.132, "energy_above_hull_meV_per_atom": 31, "cohesive_energy_eV_per_atom": 3.93, "band_gap_eV": 0.0, "states_at_fermi_level_per_eV_per_atom": 0.26, "unenhanced_sommerfeld_coefficient_mJ_per_K2_per_mol_of_atoms": 0.61, "density_g_per_cm3": 7.86, "volume_Å3_per_atom": 12.46, "magnetic_order": "none", "formation_energy_with_spin_orbit_eV_per_atom": -0.132, "band_gap_with_spin_orbit_eV": 0.0, "states_at_fermi_level_with_spin_orbit_per_eV_per_atom": 0.26, "dimensions_of_bonding": 3, "is_polar": false, "nearest_neighbours_Å": {"Cu–Al": 2.56, "Cu–Cu": 2.56, "Cu–Sn": 2.63}, "neighbours": {"Cu1": "4 Sn at 2.63 Å and 8 Cu at 2.71 Å [cuboctahedron]", "Cu2 and Cu6": "4 Al at 2.56 Å and 8 Cu at 2.56 to 2.63 Å [cuboctahedron]", "Cu3 and Cu4": "8 Cu at 2.56 to 2.57 Å and 4 Al at 2.63 Å [cuboctahedron]", "Cu5": "8 Cu (2 at 2.56, 4 at 2.63 and 2 at 2.71 Å), 2 Al at 2.57 Å and 2 Sn at 2.71 Å [cuboctahedron]", "Al1 and Al2": "12 Cu at 2.56 to 2.63 Å [cuboctahedron]", "Sn": "12 Cu (4 at 2.63 and 8 at 2.71 Å) [cuboctahedron]"}, "shortest_distances_of_other_pairs_Å": {"Al–Al": 3.51, "Sn–Sn": 3.72, "Al–Sn": 3.75}, "lowest_mixture_of_other_formulas": [{"formula": "Cu10Al3", "space_group": "P6_3/m", "share_of_atoms": 0.65, "formation_energy_eV_per_atom": -0.188, "structure_is_by_analogy": true}, {"formula": "Cu5Al", "space_group": "P-62m", "share_of_atoms": 0.3, "formation_energy_eV_per_atom": -0.137, "structure_is_from": "Alexandria"}, {"formula": "Sn", "share_of_atoms": 0.05}], "energy_above_that_mixture_meV_per_atom": 31}, "notes_on_the_results": {"notes": ["The relaxed crystal is itself among the listed phases, one from Alexandria.", "No lower state came from starting with parallel spins."]}, "run_times": {"relaxation_and_ground_state": ["The learned potential PET-MAD, first guess at the structure, which DFT may not use (20 atoms): 10 s on 4 vCPUs (AMD EPYC).", "r²SCAN single point, 4 runs (20 atoms): from 24 s (128 k-points, light settings) to 43 s (128 k-points, spin-polarised, light settings) on 4 vCPUs (Intel Xeon), summing to 2.3 min.", "r²SCAN single point (20 atoms, 900 k-points): 37 s on 16 vCPUs (Intel Xeon).", "r²SCAN relaxation, 2 runs (20 atoms): 10 s (144 k-points, 6 steps) and 24 s (900 k-points, 5 steps) on 16 vCPUs.", "r²SCAN single point with band energies (20 atoms, 256 k-points, bands at 124 k-points): 12 s on 16 vCPUs (AMD EPYC).", "r²SCAN single point with density of states (20 atoms, 98 k-points, 784-point k-mesh for the density of states): 22 s on 16 vCPUs (Intel Xeon).", "r²SCAN+SOC single point with density of states (20 atoms, 98 k-points, 784-point k-mesh for the density of states): 3.5 min on 16 vCPUs (Intel Xeon).", "Together these used 93 vCPU-minutes."]}}